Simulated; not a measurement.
{"formula": "Cu2ScF8", "space_group": "C2/m", "property": "lattice thermal conductivity", "of": {"temperature_K": 300}, "method": {"name": "harmonic phonons by finite displacements in r²SCAN", "program": "Our DFT code for the forces and phonopy 4.13 for the interpolation, with our own scripts for the force constants and sums", "known_error": "In our tests of r²SCAN, 11 of 136 crystals with a measured structure had an imaginary mode, and in 7 crystals whose lowest mode was at 20i to 73i cm⁻¹, VASP's lay within 9 cm⁻¹ of it."}, "notes": ["Its magnetic state has less symmetry than its space group, as has any distortion that comes with it, which can split modes, and where it makes two kinds of one named point, the softer is listed.", "The electrons are smeared by 0.15 eV, which weakens any anomaly that comes from the Fermi surface.", "The k-points can move a metal's low modes far: in our tests a denser mesh raised one by half in one metal, and made a large imaginary one real in another.", "The spectrum is that of this magnetic state, and weak moments that the real metal lacks could hide an instability.", "Wavevectors q are in the reciprocal axes of the conventional cell.", "The remaining notes are on the crystal's structure and ground state.", "Without a U, r²SCAN can turn an insulating oxide or halide with moments into a metal.", "r²SCAN can give a metal moments that are too large, or that the real one lacks, and can choose the wrong order."], "caution": "Some of these results are doubtful; see the notes after them.", "structure": {"cell": {"a": 9.123, "b": 6.69, "c": 4.267, "beta": 91.89}, "sites": [["Cu", "4i", 0.3821, 0, 0.7463], ["Sc", "2a", 0, 0, 0], ["F", "4i", 0.1784, 0, 0.7381], ["F", "4i", 0.4073, 0, 0.2491], ["F", "8j", 0.1068, 0.2206, 0.2417]], "relaxed_in": "r²SCAN", "starting_structure": "a calculated one from the Alexandria database"}, "values": {"conductivity_W_per_m_K": null}, "ground_state": {"method": "r²SCAN", "program": "our DFT code", "energy_above_hull_meV_per_atom": 44, "magnetic_order": "antiferromagnetic", "kind_of_order_is_decided_in_this_method": false}, "notes_on_the_results": {"notes": ["No conductivity was calculated, since the Boltzmann equation needs every phonon to be real.", "The imaginary modes weren't calculated again with more k-points, although too few can make one where the bands are steep.", "There are imaginary modes at 4 of the 8 wavevectors that were calculated. The lowest calculated mode is 70i cm⁻¹ at q = (1/2, 1/2, 1/2). It has 93% of its kinetic energy on F, and moves the atoms mostly along c. F moves furthest. So in r²SCAN the crystal would distort at 0 K, but that functional can invent such a mode in a magnetic metal. In our test it gave a stable ferromagnet (hcp Co) a mode of about 250i cm⁻¹ in two codes, where PBEsol has a real one at 266 cm⁻¹.", "The remaining notes are on the crystal's structure and ground state.", "The magnetic order is undecided, since the lowest states are too close to rank with confidence.", "The ground state's Fermi level lies about 0.6 eV below a gap of about 0.8 eV, with 2 holes between them for every 22 atoms."]}, "run_times": {"this_property": ["Our DFT code, r²SCAN single point, 163 runs (spin-polarised): from 35 s (22 atoms, 240 k-points) to 9.7 min (44 atoms, 120 k-points) on 16 vCPUs, summing to 6.5 h.", "phonopy, phonon spectrum and thermal properties from given force constants (11 atoms): 2 s on 4 vCPUs (AMD EPYC).", "phonopy, phonon density of states from given force constants (11 atoms): 1 s on 4 vCPUs (AMD EPYC).", "Together these used 104 vCPU-hours."]}}